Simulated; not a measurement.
{"formula": "Ta4FeNi", "space_group": "P4/mcc", "property": "relaxed structure and formation energy", "method": {"name": "r²SCAN", "program": "our DFT code", "known_error": "On magnetic metals in our tests, it missed measured formation enthalpies by 0.08 eV per atom and volumes by 2% on average. Its competing phases and elements may have used any of our builds. Put on one zero, their energies agreed within 0.13 meV per atom in nine of ten, but about one magnetic run in fifty ended in another state."}, "notes": ["A learned potential took the relaxation's first steps, and DFT finished it. No distortion of lower symmetry was looked for, except any that an order of spins or orbitals brings, so the crystal may be unstable against one.", "The values with spin–orbit coupling rest on a further run, with no atom moved and the spins started along c. All the others leave it out. In our tests on six compounds, our DFT code and VASP differed by 0.01 eV per atom on average in the coupling's effect on the formation energy.", "The hull is built from a list of measured and predicted phases of these elements, in the same method. Most of those were relaxed by a learned potential and then loosely by DFT, which in a few left the potential's cell as it was.", "In our tests the cohesive energies of 22 transition metals missed by 0.4 eV per atom on average, and a compound carries its elements' errors in proportion.", "The states at the Fermi level are averaged over about 0.1 eV.", "The formation energy is relative to bcc Ta, ferromagnetic bcc Fe and ferromagnetic fcc Ni.", "r²SCAN puts the magnetic metals Cr, Fe and Co too low in energy beside many of their compounds, so one that has been made can seem unstable, most of all where that element is among its competing phases. In our tests, the formation energies of CoSb, Co₂P, Zr₂Co, HfCo₂, FeGe, FeSi and Cr₃Si lay about 0.1 to 0.2 eV per atom above measured ones, but those of Pt's alloys with Cr or Fe (CrPt₃, FePt, FePt₃ and Fe₃Pt) lay about as far below.", "r²SCAN can give a metal moments that are too large, or that the real one lacks, and can choose the wrong order."], "values": {"formation_energy_eV_per_atom": -0.137, "energy_above_hull_meV_per_atom": 23, "cohesive_energy_eV_per_atom": 6.99, "band_gap_eV": 0.0, "states_at_fermi_level_per_eV_per_atom": 0.84, "unenhanced_sommerfeld_coefficient_mJ_per_K2_per_mol_of_atoms": 1.97, "density_g_per_cm3": 14.91, "volume_Å3_per_atom": 15.57, "magnetic_order": "ferromagnetic", "kind_of_order_is_decided_in_this_method": true, "net_moment_μB_per_formula_unit": 0.79, "formation_energy_with_spin_orbit_eV_per_atom": -0.149, "band_gap_with_spin_orbit_eV": 0.0, "states_at_fermi_level_with_spin_orbit_per_eV_per_atom": 0.79, "dimensions_of_bonding": 3, "is_polar": false, "nearest_neighbours_Å": {"Fe–Fe": 2.45, "Ni–Ni": 2.45, "Ta–Fe": 2.62}, "neighbours": {"Ta": "2 Fe at 2.62 Å, 2 Ni at 2.63 Å and 11 Ta at 2.80 to 3.29 Å", "Fe": "2 Fe at 2.45 Å and 8 Ta at 2.62 Å", "Ni": "2 Ni at 2.45 Å and 8 Ta at 2.63 Å"}, "lowest_mixture_of_other_formulas": [{"formula": "Ta2Ni", "space_group": "I4/mcm", "share_of_atoms": 0.5, "formation_energy_eV_per_atom": -0.253, "structure_is_from": "the Materials Project"}, {"formula": "Ta7Fe6", "space_group": "R-3m", "share_of_atoms": 0.361, "formation_energy_eV_per_atom": -0.089, "structure_is_from": "the Materials Project"}, {"formula": "Ta", "space_group": "P-42_1m", "share_of_atoms": 0.139, "formation_energy_eV_per_atom": -0.01, "lies_below_the_elements_reference": true, "structure_is_from": "the Materials Project"}], "energy_above_that_mixture_meV_per_atom": 23}, "structure": {"cell": {"a": 6.179, "c": 4.892}, "sites": [["Ta", "8m", 0.1594, 0.3393, 0], ["Fe", "2a", 0, 0, 0.25], ["Ni", "2c", 0.5, 0.5, 0.25]], "relaxed_in": "r²SCAN", "before_relaxation": {"source": "a calculated one from the Alexandria database", "space_group": "P4/mcc", "cell": {"a": 6.2, "c": 4.928}, "sites": [["Ta", "8m", 0.1577, 0.3373, 0], ["Fe", "2a", 0, 0, 0.25], ["Ni", "2c", 0.5, 0.5, 0.25]]}}, "notes_on_the_results": {"notes": ["Another structure of this formula, one built by analogy with a form of Ta₄CoNi, in space group I422, lies 16 meV per atom above the crystal."]}, "run_times": {"relaxation_and_ground_state": ["The learned potential PET-OMat, first guess at the structure, which DFT may not use (12 atoms): 10 s on 4 vCPUs (AMD EPYC).", "Our DFT code, r²SCAN single point, 8 runs (12 atoms): from 14 s (250 k-points, light settings) to 29 s (200 k-points, spin-polarised, light settings) on 4 vCPUs, summing to 2.5 min.", "Our DFT code, r²SCAN single point, 12 runs (spin-polarised): from 12 s (24 atoms, 5×5×5 k-mesh, light settings) to 8.2 min (48 atoms, 112 k-points) on 16 vCPUs, summing to 12 min.", "Our DFT code, r²SCAN relaxation, 4 runs: from 10 s (12 atoms, 200 k-points, 7 steps) to 2.9 min (48 atoms, 112 k-points, spin-polarised, 4 steps) on 16 vCPUs, summing to 4.2 min.", "Our DFT code, r²SCAN single point (12 atoms, 250 k-points, spin-polarised, light settings): 88 s on 4 vCPUs (AMD EPYC).", "Our DFT code, r²SCAN single point, 2 runs (24 atoms, 128 k-points, spin-polarised, light settings): 28 to 31 s each on 16 vCPUs (AMD EPYC).", "Our DFT code, r²SCAN relaxation, 2 runs (24 atoms, 96 k-points, spin-polarised, 7 steps): 3.8 to 4.4 min each on 16 vCPUs.", "Our DFT code, r²SCAN single point with band energies (12 atoms, 448 k-points, bands at 138 k-points, spin-polarised): 25 s on 16 vCPUs (AMD EPYC).", "Our DFT code, r²SCAN single point with density of states (12 atoms, 108 k-points, 864-point k-mesh for the density of states, spin-polarised): 8 s on 16 vCPUs (AMD EPYC).", "Our DFT code, r²SCAN+SOC single point with density of states (12 atoms, 108 k-points, 864-point k-mesh for the density of states): 64 s on 16 vCPUs (Intel Xeon).", "Together these used 7.6 vCPU-hours."]}}